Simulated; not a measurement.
{"formula": "Cu2HgGeS4", "space_group": "Pmn2_1", "property": "surface energy and band edges", "of": {"face": "(0 1 0)", "termination": "2 S, with 2 Cu at 0.09 Å beneath it as cut"}, "method": {"name": "r²SCAN on a slab, with HSE06 for the band edges that are marked so", "program": "dft", "known_error": "In our tests on ten faces, ionisation energies were on average 0.4 eV off in HSE06 and 0.8 in r²SCAN, and up to 1.1 and 1.7 too low (MgO), and seven faces' affinities 0.3 and 0.4 eV off on average, and up to 0.9 and 1.2; the surface energy is untested."}, "notes": ["The cut breaks 8.2 Cu–S (2.31 Å) bonds per nm², for the two new faces together.", "The slab is bare and stoichiometric. A learned potential (PET-OMat) chose its cut and starting positions, from which r²SCAN relaxed it, with its middle held. A reconstruction may have been missed.", "The remaining notes are on the crystal's structure and ground state.", "The ground state's two gaps alone don't show whether spin–orbit coupling has inverted the bands.", "r²SCAN puts Cu's and Ag's filled d levels too high, so such a compound's gap is typically 0.6 to 1.1 eV too narrow, and can close."], "caution": "Some of these results are doubtful; see the notes after them.", "values": {"surface_energy_J_per_m2": 0.23, "ionisation_energy_eV": 5.16, "electron_affinity_eV": 4.8, "ionisation_energy_hse06_eV": 5.75, "electron_affinity_hse06_eV": 4.56, "gap_at_face_eV": 0.36, "tensile_surface_stress_averaged_over_directions_N_per_m": 0.0, "outer_atoms_move_out_from_slab_middle_A": {"S": 0.03}}, "structure": {"cell": {"a": 7.704, "b": 6.544, "c": 6.316}, "sites": [["Cu", "4b", 0.2495, 0.1698, 0], ["Hg", "2a", 0, 0.3448, 0.4947], ["Ge", "2a", 0, 0.6776, 0.0033], ["S", "2a", 0, 0.3432, 0.091], ["S", "2a", 0, 0.7088, 0.6479], ["S", "4b", 0.2297, 0.8446, 0.1382]], "relaxed_in": "r²SCAN", "starting_structure": "a calculated one from the Materials Project", "slab": {"atoms": 48, "thickness_A": 19.6, "surface_cell": {"a": 6.32, "b": 7.7, "gamma": 90.0}}}, "ground_state": {"method": "r²SCAN", "program": "dft", "energy_above_hull_meV_per_atom": 1, "magnetic_order": "none"}, "notes_on_the_results": {"notes": ["The values leave out spin–orbit coupling, which takes the crystal's gap from 0.36 to 0.34 eV, and can move both band edges. If it inverts the bands, the real face may have states that cross the gap."]}, "run_times": {"this_property": ["The learned potential PET-OMat, first guess at the structure, which DFT may not use (16 atoms): 8 s on 4 vCPUs (AMD EPYC).", "The learned potential PET-OMat, screening and relaxations of candidate slabs, 3 runs (at most 128 atoms): from 80 s (1 face) to 8.2 min (14 faces) on 16 vCPUs (AMD EPYC), summing to 12 min.", "r²SCAN relaxation in a fixed cell, 6 runs (cell with vacuum): from 31 s (32 atoms, 12 k-points, 5 steps) to 3.2 min (96 atoms, 8 k-points, 6 steps) on 16 vCPUs, summing to 9.0 min.", "r²SCAN single point, 8 runs (cell with vacuum): from 25 s (48 atoms, 6 k-points) to 2.4 min (96 atoms, 10 k-points) on 16 vCPUs, summing to 8.1 min.", "r²SCAN single point, 4 runs: from 35 s (16 atoms, 105 k-points) to 42 s (32 atoms, 9 k-points, cell with vacuum) on 4 vCPUs (AMD EPYC), summing to 2.6 min.", "r²SCAN single point with band energies, 3 runs (cell with vacuum): from 67 s (48 atoms, 20 k-points, bands at 16 k-points) to 5.3 min (96 atoms, 10 k-points, bands at 14 k-points) on 16 vCPUs (AMD EPYC), summing to 8.4 min.", "r²SCAN single point with band energies, 2 runs (16 atoms, bands at 1 k-point): 21 s (54 k-points) and 24 s (64 k-points) on 4 vCPUs (AMD EPYC).", "HSE06 single point with band energies (16 atoms, 54 k-points, bands at 1 k-point): 49 s on 16 vCPUs (Intel Xeon).", "HSE06 single point, 2 runs (cell with vacuum): 9.3 min (32 atoms, 9 k-points) and 2.3 h (48 atoms, 6 k-points) on 16 vCPUs.", "HSE06 single point (64 atoms, 3 k-points, cell with vacuum): 15 min on 32 vCPUs (AMD EPYC).", "Together these used 57 vCPU-hours.", "These runs were for 3 cuts of its faces together."]}}